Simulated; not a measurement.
{"material": "amorphous SiO₂/largely crystalline HfO₂ with an oxide layer of 75% Ac and 25% Lu", "family": "dipole layers between amorphous silica and largely crystalline hafnia", "design": {"dopant": "Ac", "codopant": "Lu", "share": 25}, "added_cations_1e14_per_cm2": {"Ac": 5.44, "Lu": 1.81}, "method": "Learned potentials made this structure. NEP89 quenched the two films, and PET-MAD relaxed them, and then, with every mass set to 25 u, melted the middle of the stack at 5000 K, held it at 3200 K for 4.5 ps, cooled it to 1400 K in 9 ps and then to 100 K, and relaxed it. r²SCAN at 500 eV (PAW, Γ point, dipole correction) then relaxed it for up to 12 steps, towards 0.12 eV/Å. Atoms tagged 0 stayed where the potentials put them, and those tagged 2 moved as one body. The undoped stacks' and crystalline oxides' values were calculated beforehand in the DFT code, with the same PAW files. A threshold shift is the vacuum step of a blank, which is the same stack with a layer of HfO₂, less this stack's.", "check_against_measurements": "This method missed its check: for six elements, differences between mean shifts were 0.32 V off, where 0.25 was allowed and predicting no change gives 0.44. That supports a large change's direction, and not its size. The other quantities are unchecked. No measured shift was compared for Ac. No measured shift was compared for Lu.", "limits": "There is no silicon channel, gate metal or fixed charge, and the layer was put at the interface by hand. The potentials have no explicit long-range electrostatics. PET-MAD's energies favour large dipoles more than r²SCAN's do, so it probably exaggerates differences between layers. The slab's free faces can set its gap. The melt's height is fixed by an assumed volume for each oxide, which the added thickness mostly repeats.", "note": "This is one small glass. Its step scatters from glass to glass by 0.6 to 1.2 V, depending on the layer, so only the mean of many is a prediction. A state's shares are as the DFT code divides it among the atoms, and another division would give other shares.", "zero_of_the_shifts": "The blank only adds HfO₂ to HfO₂, which should shift nothing, yet its vacuum step lies 0.26 ± 0.05 V from that of the stack with no layer, for an unknown cause. So the zero of these shifts is unsure by about that much, and those from the blank were mostly more negative than the measured ones.", "threshold_shift_of_all_cells_V": {"mean": -0.499, "standard_error": 0.071, "cells": 128, "mean_from_the_stack_with_no_layer": -0.234}, "r2SCAN": {"vacuum_step_hafnia_less_silica_eV": -0.424, "slab_gap_eV": 4.233, "highest_filled_state_shares": {"Si": 0.0, "O": 0.9, "Hf": 0.03, "Ac": 0.03, "Lu": 0.04}, "lowest_empty_state_shares": {"Si": 0.19, "O": 0.66, "Hf": 0.05, "Ac": 0.08, "Lu": 0.01}, "threshold_shift_V": -1.408, "largest_force_left_eV_per_angstrom": 0.084, "dopants": {"Ac": {"effective_coordination_number": 5.83, "oxygen_bond_angstrom": 2.55, "share_of_its_oxygens_on_Si": 0.41, "share_of_its_oxygens_on_Hf": 0.59}, "Lu": {"effective_coordination_number": 5.47, "oxygen_bond_angstrom": 2.185, "share_of_its_oxygens_on_Si": 0.17, "share_of_its_oxygens_on_Hf": 0.67}}, "Si_O_Si_bridges": 43, "oxygens_on_one_Si": 10, "O_O_bonds": 0}, "structure_from_the_learned_potentials": {"cell_angstrom": [10.5, 10.5, 30.0], "elements": "Si O O O O Si O Si O O O O O O O O Si O O O O Si Si O Si Si Si Si O O O O O O O O O Si O O O Si Si O O O Si O Si Si Si Si O O Si O O O O O O O Si Si O O Si Si O Si O O Hf O O O Hf O O Hf O Hf Hf Hf O O O Hf Hf Hf O O O O O O O O O O O Hf O Hf Hf O O O Hf Hf O Hf O Hf O O O O O Hf Hf O O O O O Hf O O O O Hf Hf O Hf O O O O O O O Hf Hf Ac O Ac O Ac Ac O O Ac Ac O O Lu O O Lu O O O O", "tags": "11111001100110100000000001110111011111111100100110011011011010110000000121211111112121121212121212212222112111111121222221222111221221112222122211111111111111111111", "positions_angstrom": [[2.853, 0.646, 11.169], [1.909, 7.446, 12.052], [8.103, 9.543, 13.009], [2.582, 10.203, 12.495], [4.188, 0.109, 10.495], [8.188, 0.898, 6.906], [1.486, 5.811, 5.257], [3.919, 3.578, 11.999], [1.674, 8.787, 14.394], [5.612, 6.841, 7.253], [10.018, 4.666, 8.516], [7.701, 2.896, 10.005], [7.884, 4.972, 11.506], [2.063, 1.444, 7.877], [8.869, 0.921, 11.436], [3.98, 1.221, 5.928], [5.26, 0.381, 6.499], [0.76, 6.857, 7.572], [5.217, 0.581, 8.099], [10.128, 4.132, 6.01], [8.543, 2.496, 7.232], [6.962, 6.324, 8.052], [1.515, 7.2, 6.166], [6.756, 0.891, 6.094], [4.861, 9.972, 9.208], [1.529, 8.883, 12.813], [9.15, 2.159, 10.422], [8.104, 8.839, 14.456], [9.312, 0.175, 5.931], [1.499, 5.793, 9.888], [8.788, 9.037, 10.433], [5.02, 6.039, 14.097], [3.102, 7.544, 6.38], [8.063, 9.987, 15.659], [6.9, 7.806, 14.568], [3.083, 2.226, 11.484], [6.259, 9.399, 9.817], [9.337, 4.524, 12.166], [1.635, 0.237, 10.188], [10.185, 1.613, 9.274], [6.515, 5.367, 9.329], [5.448, 7.278, 15.009], [1.259, 4.335, 5.97], [4.125, 8.691, 8.514], [0.097, 9.429, 12.266], [7.865, 5.227, 7.186], [2.407, 1.551, 6.246], [6.551, 0.574, 17.646], [7.227, 0.846, 16.175], [0.943, 5.465, 8.393], [9.067, 4.085, 7.265], [7.73, 9.155, 9.208], [9.443, 8.005, 14.756], [0.387, 9.993, 7.796], [9.114, 9.858, 11.782], [9.92, 3.27, 11.325], [1.448, 0.438, 5.55], [0.631, 3.043, 20.582], [4.514, 8.612, 15.255], [7.754, 7.709, 8.485], [2.796, 4.86, 11.99], [8.077, 10.421, 8.251], [6.828, 4.251, 10.473], [1.595, 5.919, 11.498], [0.643, 8.482, 5.613], [5.111, 9.277, 6.174], [0.287, 9.986, 6.173], [4.492, 8.036, 7.058], [2.027, 2.975, 5.513], [0.948, 0.635, 8.797], [1.867, 4.512, 7.473], [5.394, 6.653, 16.545], [8.442, 9.763, 23.205], [7.27, 4.396, 19.772], [4.561, 9.756, 24.691], [8.482, 8.305, 18.926], [2.225, 4.35, 20.299], [7.908, 5.265, 16.019], [0.746, 0.833, 18.732], [4.038, 8.136, 17.301], [5.708, 8.511, 18.473], [7.259, 9.846, 19.235], [0.608, 1.002, 24.302], [4.581, 1.016, 20.688], [7.327, 1.014, 22.922], [8.788, 6.372, 21.027], [3.579, 1.048, 18.919], [5.859, 1.009, 24.315], [9.824, 8.189, 20.538], [3.199, 6.247, 23.211], [5.894, 9.986, 20.645], [1.752, 9.749, 24.729], [3.406, 5.896, 21.085], [4.562, 6.251, 24.693], [3.075, 7.928, 19.096], [1.754, 6.247, 24.73], [3.303, 9.876, 21.006], [7.007, 6.263, 24.743], [1.757, 2.748, 24.729], [0.635, 9.869, 20.842], [4.612, 4.507, 22.727], [0.61, 8.0, 24.306], [4.608, 1.004, 22.73], [0.609, 4.5, 24.305], [4.424, 2.722, 18.028], [8.599, 0.956, 19.112], [4.565, 2.759, 24.684], [0.804, 4.513, 15.35], [9.456, 4.471, 20.531], [2.051, 9.881, 19.327], [1.78, 4.45, 18.311], [7.594, 2.674, 18.595], [3.473, 2.835, 21.128], [1.26, 6.47, 18.232], [9.854, 1.014, 22.718], [5.837, 2.324, 19.769], [9.859, 8.008, 22.722], [4.612, 7.999, 22.733], [9.812, 9.763, 24.676], [5.858, 4.509, 24.317], [8.445, 6.263, 23.211], [2.586, 6.781, 16.735], [7.33, 8.011, 22.925], [7.008, 2.761, 24.737], [7.004, 9.761, 24.734], [0.616, 8.386, 18.83], [5.38, 4.614, 20.705], [8.643, 2.663, 21.106], [2.081, 1.0, 22.914], [9.813, 6.258, 24.684], [5.936, 6.404, 20.314], [8.443, 2.764, 23.206], [3.198, 9.75, 23.212], [8.59, 9.741, 21.031], [10.09, 1.153, 20.541], [2.72, 9.693, 17.137], [9.856, 4.511, 22.721], [2.085, 7.998, 22.921], [7.329, 4.516, 22.927], [2.081, 4.499, 22.916], [9.304, 3.796, 18.558], [9.815, 2.759, 24.678], [5.86, 8.007, 24.32], [3.197, 2.751, 23.207], [3.03, 4.945, 15.119], [4.259, 3.32, 13.552], [7.345, 6.309, 18.108], [1.111, 0.92, 15.544], [6.7, 3.769, 14.76], [3.364, 0.474, 15.043], [8.329, 2.035, 16.472], [0.119, 5.58, 12.176], [0.454, 2.741, 16.993], [0.268, 9.39, 16.361], [6.142, 3.401, 17.276], [8.92, 4.29, 13.697], [4.66, 8.025, 20.543], [0.667, 5.814, 20.173], [6.105, 1.31, 15.125], [9.678, 5.843, 15.154], [4.152, 4.349, 19.118], [5.351, 3.854, 11.164], [3.364, 2.762, 16.357], [10.148, 6.526, 17.163]]}, "structure_after_r2SCAN": {"cell_angstrom": [10.5, 10.5, 30.0], "elements": "Si O O O O Si O Si O O O O O O O O Si O O O O Si Si O Si Si Si Si O O O O O O O O O Si O O O Si Si O O O Si O Si Si Si Si O O Si O O O O O O O Si Si O O Si Si O Si O O Hf O O O Hf O O Hf O Hf Hf Hf O O O Hf Hf Hf O O O O O O O O O O O Hf O Hf Hf O O O Hf Hf O Hf O Hf O O O O O Hf Hf O O O O O Hf O O O O Hf Hf O Hf O O O O O O O Hf Hf Ac O Ac O Ac Ac O O Ac Ac O O Lu O O Lu O O O O", "tags": "11111001100110100000000001110111011111111100100110011011011010110000000121211111112121121212121212212222112111111121222221222111221221112222122211111111111111111111", "positions_angstrom": [[2.868, 0.68, 11.151], [1.997, 7.473, 11.917], [8.173, 9.517, 12.977], [2.616, 10.223, 12.456], [4.194, 0.124, 10.474], [8.188, 0.898, 6.906], [1.486, 5.811, 5.257], [3.982, 3.584, 11.973], [1.798, 8.698, 14.307], [5.612, 6.841, 7.253], [10.018, 4.666, 8.516], [7.744, 2.887, 9.998], [7.986, 4.996, 11.428], [2.063, 1.444, 7.877], [8.956, 0.919, 11.428], [3.98, 1.221, 5.928], [5.26, 0.381, 6.499], [0.76, 6.857, 7.572], [5.217, 0.581, 8.099], [10.128, 4.132, 6.01], [8.543, 2.496, 7.232], [6.962, 6.324, 8.052], [1.515, 7.2, 6.166], [6.756, 0.891, 6.094], [4.861, 9.972, 9.208], [1.606, 8.867, 12.747], [9.196, 2.16, 10.414], [8.223, 8.749, 14.4], [9.312, 0.175, 5.931], [1.564, 5.774, 9.845], [8.82, 9.048, 10.405], [5.086, 6.011, 13.988], [3.102, 7.544, 6.38], [8.219, 9.871, 15.627], [7.011, 7.725, 14.504], [3.118, 2.263, 11.402], [6.264, 9.398, 9.804], [9.427, 4.537, 12.111], [1.649, 0.254, 10.173], [10.189, 1.615, 9.226], [6.533, 5.366, 9.316], [5.546, 7.21, 14.935], [1.259, 4.335, 5.97], [4.125, 8.691, 8.514], [0.17, 9.406, 12.203], [7.865, 5.227, 7.186], [2.407, 1.551, 6.246], [6.701, 0.444, 17.605], [7.373, 0.732, 16.135], [0.943, 5.465, 8.393], [9.067, 4.085, 7.265], [7.739, 9.154, 9.214], [9.566, 7.901, 14.616], [0.387, 9.993, 7.796], [9.184, 9.846, 11.764], [9.999, 3.279, 11.261], [1.448, 0.438, 5.55], [0.784, 2.987, 20.548], [4.659, 8.568, 15.227], [7.754, 7.709, 8.485], [2.885, 4.874, 11.926], [8.077, 10.421, 8.251], [6.886, 4.259, 10.463], [1.682, 5.926, 11.457], [0.643, 8.482, 5.613], [5.111, 9.277, 6.174], [0.287, 9.986, 6.173], [4.492, 8.036, 7.058], [2.027, 2.975, 5.513], [0.948, 0.635, 8.797], [1.867, 4.512, 7.473], [5.467, 6.542, 16.459], [8.587, 9.689, 23.168], [7.392, 4.296, 19.746], [4.706, 9.682, 24.655], [8.627, 8.235, 18.889], [2.367, 4.289, 20.243], [8.019, 5.187, 15.98], [0.896, 0.791, 18.74], [4.167, 8.058, 17.257], [5.851, 8.385, 18.454], [7.393, 9.752, 19.215], [0.752, 0.927, 24.266], [4.727, 0.922, 20.655], [7.472, 0.94, 22.885], [8.933, 6.295, 20.988], [3.718, 0.956, 18.91], [6.004, 0.935, 24.279], [9.963, 8.115, 20.487], [3.344, 6.173, 23.174], [6.022, 9.886, 20.619], [1.897, 9.675, 24.693], [3.521, 5.832, 21.06], [4.706, 6.176, 24.656], [3.204, 7.824, 19.053], [1.899, 6.172, 24.693], [3.433, 9.795, 20.979], [7.152, 6.188, 24.707], [1.902, 2.673, 24.692], [0.772, 9.789, 20.815], [4.756, 4.432, 22.691], [0.755, 7.925, 24.27], [4.753, 0.93, 22.694], [0.754, 4.425, 24.269], [4.565, 2.621, 18.011], [8.729, 0.869, 19.105], [4.71, 2.684, 24.648], [0.939, 4.45, 15.28], [9.599, 4.394, 20.481], [2.194, 9.821, 19.283], [1.953, 4.409, 18.25], [7.74, 2.584, 18.551], [3.631, 2.768, 21.095], [1.384, 6.408, 18.186], [9.999, 0.939, 22.682], [5.99, 2.204, 19.728], [10.004, 7.934, 22.686], [4.757, 7.924, 22.696], [9.957, 9.688, 24.64], [6.003, 4.435, 24.281], [8.59, 6.188, 23.174], [2.664, 6.785, 16.677], [7.475, 7.936, 22.889], [7.152, 2.686, 24.701], [7.149, 9.686, 24.698], [0.754, 8.324, 18.792], [5.531, 4.511, 20.682], [8.797, 2.591, 21.08], [2.226, 0.925, 22.878], [9.958, 6.183, 24.647], [6.077, 6.306, 20.359], [8.588, 2.689, 23.17], [3.342, 9.676, 23.176], [8.723, 9.65, 21.01], [10.243, 1.081, 20.499], [2.885, 9.634, 17.13], [10.001, 4.437, 22.685], [2.23, 7.923, 22.884], [7.474, 4.442, 22.89], [2.226, 4.424, 22.879], [9.432, 3.722, 18.522], [9.96, 2.685, 24.642], [6.005, 7.932, 24.283], [3.342, 2.676, 23.171], [3.195, 4.873, 15.187], [4.332, 3.248, 13.498], [7.455, 6.219, 18.09], [1.223, 0.793, 15.515], [6.806, 3.657, 14.737], [3.496, 0.4, 14.992], [8.457, 1.933, 16.438], [0.202, 5.595, 12.114], [0.59, 2.636, 16.917], [0.417, 9.225, 16.305], [6.272, 3.293, 17.248], [9.01, 4.254, 13.622], [4.786, 7.923, 20.493], [0.805, 5.744, 20.127], [6.251, 1.176, 15.076], [9.791, 5.759, 15.122], [4.316, 4.266, 19.09], [5.423, 3.848, 11.143], [3.502, 2.639, 16.359], [10.285, 6.497, 17.1]]}, "run_times": ["melt and quench of 2 cells with the learned potential PET-MAD, 64 runs (164 atoms): 3,224 to 7,169 s each on 4 vCPUs (AMD EPYC, Intel Xeon).", "r²SCAN relaxation, 128 runs (164 atoms): 343 to 2,541 s each on 16 vCPUs (AMD EPYC, Intel Xeon).", "HSE06 single point, 4 runs (164 atoms): 760 to 2,092 s each on 16 vCPUs (AMD EPYC, Intel Xeon)."]}